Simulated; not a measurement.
{"formula": "Ba2IrCuAl4", "space_group": "Amm2", "property": "surface energy and work function", "of": {"face": "(0 1 0)", "termination": "Ba2IrCuAl4, with Ba2IrCuAl4 at 2.12 Å beneath it as cut"}, "method": {"name": "r²SCAN on a slab", "program": "dft", "known_error": "In our r²SCAN tests, work functions were 0.2 eV too low on average and up to 0.7 (37 faces of 16 crystals), and five elements' mean surface energies within 21% of measurement; compounds' are untested."}, "notes": ["The surface stress is rough: in our test on one face of a metal, it went from 0.8 to 1.9 N/m with the mesh and the thickness.", "The cut breaks 17.7 Ba–Al (3.63 to 3.83 Å), 4.4 Al–Al (2.72 Å), 4.4 Cu–Al (2.55 Å), 4.4 Ir–Al (2.53 Å), 2.2 Ba–Ba (4.23 Å), 2.2 Ba–Cu (3.57 Å) and 2.2 Ba–Ir (3.64 Å) bonds per nm², for the two new faces together.", "The slab is bare and stoichiometric. A learned potential (PET-OMat) chose its cut and starting positions, from which r²SCAN relaxed it. A reconstruction may have been missed, and no other thickness was tried.", "The values leave out spin–orbit coupling."], "structure": {"cell": {"a": 7.313, "b": 4.229, "c": 12.365}, "sites": [["Ba", "2a", 0, 0, 0], ["Ba", "2b", 0.5, 0, 0.0805], ["Ir", "2a", 0, 0, 0.2607], ["Cu", "2b", 0.5, 0, 0.8134], ["Al", "4c", 0.185, 0, 0.7341], ["Al", "4c", 0.3139, 0, 0.3495]], "relaxed_in": "r²SCAN", "starting_structure": "a calculated one from the Open Quantum Materials Database", "slab": {"atoms": 40, "thickness_A": 10.6, "surface_cell": {"a": 7.31, "b": 12.37, "gamma": 90.0}}}, "values": {"surface_energy_J_per_m2": 1.16, "work_function_eV": 3.67, "tensile_surface_stress_averaged_over_directions_N_per_m": 0.7, "outer_atoms_move_out_from_slab_middle_A": {"Ba": {"least": -0.05, "greatest": 0.12}, "Ir": -0.19, "Al": 0.01, "Cu": -0.14}}, "ground_state": {"method": "r²SCAN", "program": "dft", "energy_above_hull_meV_per_atom": 6, "magnetic_order": "none"}, "run_times": {"this_property": ["The learned potential PET-OMat, first guess at the structure, which DFT may not use (8 atoms): 9 s on 4 vCPUs (AMD EPYC).", "The learned potential PET-OMat, screening and relaxations of candidate slabs, 3 runs (at most 112 atoms): from 29 s (1 face) to 2.5 min (13 faces) on 16 vCPUs (AMD EPYC), summing to 3.5 min.", "r²SCAN relaxation in a fixed cell, 5 runs (cell with vacuum): from 38 s (40 atoms, 15 k-points, 6 steps) to 94 s (48 atoms, 25 k-points, 6 steps) on 16 vCPUs, summing to 4.6 min.", "r²SCAN single point, 10 runs: from 12 s (8 atoms, 1,521 k-points) to 76 s (32 atoms, 65 k-points, cell with vacuum) on 16 vCPUs, summing to 7.7 min.", "Together these used 4.2 vCPU-hours.", "These runs were for 5 cuts of its faces together."]}}